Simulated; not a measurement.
{"formula": "TlZnRuCl6", "space_group": "P312", "property": "Mössbauer parameters", "of": {"nucleus": "99Ru"}, "method": {"name": "r²SCAN+rVV10", "program": "dft", "known_error": "In our tests its isomer shifts missed 11 measured ones by 0.06 mm/s on average, of a range of 1.9."}, "notes": ["The parameters are for atoms at rest. Velocities are for the γ ray of 89.4 keV. The coupling is eQVzz, for the excited level's tabulated quadrupole moment Q of +231 mb (Stone, IAEA, INDC(NDS)-0833, 2021).", "The hyperfine field rests on the calculated magnetic order, leaves out its orbital and dipolar parts, which can be as large, and isn't given as a value. In our tests on two oxides, with parallel spins, it was 0.9 and 2.9 times the measured one.", "The isomer shift is against Ru metal, from the density at the nucleus by a straight line that is fitted to the measured shifts of 11 sites. Four of those are complex ions, which we calculated in salts of our own choice. We haven't compared this nucleus's calculated couplings with measured ones.", "Spin–orbit coupling is left out, which can move the gradients at and beside Tl. In our tests it moved some heavy elements' by next to nothing, and Bi's in Bi₂Se₃ by over half.", "The gradients are those of the magnetic state, whose order, uneven filling of the orbitals or slight distortion can give a site a gradient or an asymmetry that the structure's symmetry forbids.", "The gradient at Ru depends on how its open d shell is filled, which spin–orbit coupling, left out here, can change. In our tests on four salts of Fe with nearly degenerate d orbitals, the splittings were mostly 1.6 to 3 times too large.", "The remaining notes are on the crystal's structure and ground state.", "Without a U, the gap in r²SCAN+rVV10 of a compound with moments on an open d shell can be several times too narrow.", "The magnetic orders were compared without spin–orbit coupling, which is strong on Ru, and can change which is lowest.", "r²SCAN+rVV10 can choose the wrong magnetic order, or give one to a crystal that really has none."], "caution": "The crystal's structure or ground state is in some doubt; see the notes after the results.", "structure": {"cell": {"a": 6.238, "c": 6.991}, "sites": [["Tl", "1a", 0, 0, 0], ["Zn", "1d", "1/3", "2/3", 0.5], ["Ru", "1f", "2/3", "1/3", 0.5], ["Cl", "6l", 0.3733, 0.0105, 0.3044]], "relaxed_in": "r²SCAN+rVV10", "starting_structure": "a calculated one from the Alexandria database"}, "values": {"sites": {"Ru": {"isomer_shift_mm_per_s": -0.64, "quadrupole_coupling_mm_per_s": -1.38, "Vzz_1e21_V_per_m2": -17.8, "asymmetry": 0.49, "Vzz_axis": "at 78° to its shortest bond (to Cl)", "contact_hyperfine_field_T": null}}}, "ground_state": {"method": "r²SCAN+rVV10", "program": "dft", "energy_above_hull_meV_per_atom": 52, "magnetic_order": "antiferromagnetic", "kind_of_order_is_decided_in_this_method": false}, "notes_on_the_results": {"notes": ["At Ru the calculation gives a contact hyperfine field of size 18.6 T.", "By Löwdin's projections, Ru's d orbitals hold 6.80 electrons, and dxy + dx²−y² − (dxz + dyz)/2 − dz² is −0.57, with z along the axis of Vzz. These counts move charge from anions to cations, so they compare only between sites with like neighbours, and to about 0.03 electron. A positive imbalance makes Vzz more positive, but uneven p orbitals, which aren't counted, often outweigh it.", "The remaining notes are on the crystal's structure and ground state.", "The magnetic order is undecided, since the lowest states are too close to rank with confidence.", "A distortion to a lower symmetry strains the crystal by up to 0.8% and shifts atoms by up to 0.03 Å, which is averaged out in the structure that is given."]}, "run_times": {"this_property": ["r²SCAN+rVV10 single point with electric field gradients (18 atoms, 96 k-points, spin-polarised): 71 s on 16 vCPUs (Intel Xeon).", "r²SCAN+rVV10 single point (18 atoms, 96 k-points, spin-polarised): 5.2 min on 16 vCPUs (Intel Xeon).", "Together these used 1.7 vCPU-hours."]}}